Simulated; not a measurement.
{"step": "Ru(cyclo[C(C(CH3)2)CHCHC(CH3)CHCH])(chd)* → Ru(chd)* + cyclo[C(C(CH3)2)CHCHC(CH3)CHCH]*", "abbreviations": {"chd": "1,3-cyclohexadiene, C6H8"}, "face": "Ru(0001)", "about": "Part of a network of reactions for the thermal atomic layer deposition of Ru on itself. The slab was cut from the crystal at rev-vdW-DF2's lattice (a = 2.711, c = 4.276 Å), and is 6.4 Å thick, with its lowest 50% of atoms held. In rev-vdW-DF2's tests of this slab with Cl, CO and an adatom, a finer k-mesh than the energies' moved an energy of adsorption by up to 0.01 eV (0.5%), a wider cell (where the site was the same) by 0.01 eV (0.6%), and more held layers by 0.07 eV (3.3%), where the percentages are of those energies' mean size.", "method": "Plane-wave PAW DFT in our DFT code. rev-vdW-DF2 made the structures and vibrations, from starts that learned potentials proposed, and r²SCAN+rVV10, optB88-vdW and RPBE are single points on those structures. optB88-vdW is close kin to rev-vdW-DF2, so their agreement shows little, and RPBE has no dispersion, so it binds large fragments too weakly. A star marks what is adsorbed. Each fragment is alone in its cell on a clean face, where a film that grows is crowded and rough. Energies are electronic, with no zero-point energy unless they say so. The slab is Ru100, with its lowest 50 atoms held, in a cell of 1.59 nm² by 25 Å, with a dipole correction. Its k-mesh is 2×2 shifted for structures and 3×3 shifted for energies, which are extrapolated from a Gaussian smearing of 0.2 eV. Each energy had a search for lower electronic states. rev-vdW-DF2's also tested for a magnet, and the other methods have spin only where it found one. Wavenumbers are with the slab held still, so by the reduced mass the stretch of a bond to one of its atoms is too low, by up to about half where that atom is much the lighter. Reactants and products are each at their lowest found, and apart, from runs that aren't among those timed here. Atoms count as bonded within 1.22 times the sum of their covalent radii plus 0.1 Å, and hollows of different stacking aren't told apart.", "search": "The learned potential PET-MAD began 32 scans, and refined the lowest, which it also tried at 24 other places. Another learned potential climbed from 32 copies of the lowest tops. A second search began from a low pose of Ru(cyclo[C(C(CH3)2)CHCHC(CH3)CHCH])(chd)* that DFT had relaxed, and DFT also tried pulling that apart. DFT tried 2 of the lowest paths, and a lower one may exist. Moves between sites and conformers are taken to be faster than the step. One calculator jumped between all these structures, which is the likely cause of any warning on its trajectory's energy.", "known_errors": ["Against 15 barriers of small molecules on Ru, Rh, Ir and NiAl, derived from measurements (three are those of functionals that match molecular beams, one of them RPBE), the mean absolute error was 0.41 eV (46% of the mean size) in rev-vdW-DF2, 0.50 (55%) in r²SCAN+rVV10, 0.35 (39%) in optB88-vdW and 0.16 (18%) in RPBE. On average rev-vdW-DF2 put the 7 from the gas 0.56 eV (77%) too low, the 5 splittings on the surface 0.29 eV (31%) too low and the 3 recombinations 0.28 eV (22%) too high. In rev-vdW-DF2, 29 differences between them of over 0.2 eV (0.87 on average) were 58% off, and 86% had the right sign. So rev-vdW-DF2 missed our pass mark (0.2 eV and 25%, with differences under 50% off and 85% right in sign). RPBE met it. Trends between faces are barely tested. No measured case had a halogen, a precursor or a large ligand, or was on Mo or a silicide.", "In all 26 whole reactions that were checked against tabulated enthalpies (of metal halides, carbonyls and RuO₄), all four methods put the way from the gaseous precursor to the film too far uphill, by a mean 1.6 to 1.9 eV a molecule (47% to 57% of the mean size). Their spread doesn't show this error, and how it's shared among the steps is unknown.", "A random 162 steps were searched again on PET-MAD alone, about three times as hard and from another seed. In rev-vdW-DF2 its top was over 0.1 eV lower (about 14% of a typical barrier) in 24, and that much higher in 11. Only 10 of the lower ones were converged saddles that lead to the products, and those were at most 0.5 eV lower.", "As a test of the program alone, VASP made r²SCAN+rVV10 single points on the same structures for 1099 steps of smaller fragments without spin. Its barriers differed from our DFT code's by a mean 0.004 eV (0.6% of their mean size), and by at most 0.03."], "outcome": "In DFT a rough band between a minimum of the reactants and one of the products showed no saddle above both, so the top is the highest minimum on it.", "top_above_the_reactants_eV": {"rev-vdW-DF2": 0.24, "r²SCAN+rVV10": 0.35, "optB88-vdW": 0.14, "RPBE": -0.11, "range": "0.46 eV, 219% of their mean size (0.21 eV without RPBE)"}, "reaction_energy_eV": {"rev-vdW-DF2": -0.74, "r²SCAN+rVV10": -0.72, "optB88-vdW": -0.84, "RPBE": -1.44, "range": "0.72 eV, 77% of their mean size (0.12 eV without RPBE)", "signs": "agree"}, "rates": {"about": "By transition-state theory, at kT/h over the highest in free energy of the top and the two sides, with no tunnelling, diffusion or count of equivalent paths. Where two fragments meet, a constant is per site, and is to be multiplied by both coverages. The adsorbate's atoms vibrate harmonically on a rigid slab, with imaginary modes and those under 50 cm⁻¹ raised to that, which understates the entropy of what is loosely bound.", "°C": [200, 300, 400], "forward": {"rev-vdW-DF2_zero_point_change_to_the_top_eV": 0.03, "rev-vdW-DF2_prefactor_over_the_top_at_300_°C_per_s": "4.0e+13", "log10_rate_constant_per_s": {"rev-vdW-DF2": [10.7, 11.3, 11.7], "r²SCAN+rVV10": [9.5, 10.3, 10.9], "optB88-vdW": [11.7, 12.1, 12.4], "RPBE": [13.0, 13.1, 13.1], "range": [3.5, 2.8, 2.2], "range_without_RPBE": [2.2, 1.8, 1.5]}}, "backward": {"rev-vdW-DF2_zero_point_change_to_the_top_eV": -0.08, "rev-vdW-DF2_prefactor_over_the_top_at_300_°C_per_s": "1.7e+12", "log10_rate_constant_per_s": {"rev-vdW-DF2": [2.7, 4.4, 5.6], "r²SCAN+rVV10": [1.8, 3.6, 5.0], "optB88-vdW": [2.6, 4.3, 5.5], "RPBE": [-2.5, 0.0, 1.8], "range": [5.2, 4.4, 3.8], "range_without_RPBE": [0.9, 0.8, 0.6]}}}, "in_rev-vdW-DF2": {"apart": {"Ru(cyclo[C(C(CH3)2)CHCHC(CH3)CHCH])(chd)*": "Ru to 4 Ru; C to 1 Ru (×8); C to 2 Ru; H to 1 Ru", "Ru(chd)*": "Ru to 3 Ru", "cyclo[C(C(CH3)2)CHCHC(CH3)CHCH]*": "C to 1 Ru (×6)"}, "along_the_path": {"before": {"eV_against_the_top_on_the_structures_mesh": 0.0, "parting_Ru1–C7_Å": 2.56, "bonded": "Ru to 3 Ru; C to 1 Ru (×7)"}, "top": {"eV_against_the_top_on_the_structures_mesh": 0.0, "parting_Ru1–C7_Å": 2.56, "bonded": "Ru to 3 Ru; C to 1 Ru (×7)"}, "after": {"eV_against_the_top_on_the_structures_mesh": -0.29, "parting_Ru1–C7_Å": 3.44, "bonded": "Ru to 3 Ru; C to 1 Ru (×6)"}}, "at_the_top": {"bonds_to_the_slab_Å": {"Ru1–Ru(s)": [2.52, 2.54, 2.95], "C6–Ru(s)": [2.19], "C7–Ru(s)": [2.33], "C9–Ru(s)": [2.14], "C11–Ru(s)": [2.52], "C12–Ru(s)": [2.22], "C21–Ru(s)": [2.17], "C23–Ru(s)": [2.35]}, "own_bonds_Å": {"C2–C6": 1.51, "C6–C7": 1.48, "Ru1–H8": 1.88, "C7–H8": 1.16, "C7–C9": 1.48, "C9–C11": 1.45, "C11–C12": 1.48, "C12–C13": 1.52, "C12–C17": 1.52, "C11–C21": 1.46, "C6–C23": 1.43, "C21–C23": 1.46, "Ru1–C25": 2.17, "Ru1–C27": 2.14, "C25–C27": 1.43, "Ru1–C29": 2.19, "C27–C29": 1.44, "C29–C31": 1.51, "C31–C34": 1.53, "Ru1–C37": 2.21, "C25–C37": 1.43, "C34–C37": 1.51}, "bader_charge_e": -0.53, "bader_charges_e": {"Ru1": 0.34, "C2": 0.02, "C6": -0.08, "C7": -0.16, "C9": -0.14, "C11": -0.07, "C12": -0.09, "C13": 0.02, "C17": 0.02, "C21": -0.12, "C23": -0.11, "C25": -0.11, "C27": -0.12, "C29": -0.09, "C31": 0.05, "C34": 0.05, "C37": -0.09}, "work_function_eV": {"clean": 5.29, "with_it": 4.02}, "d_band_centre_of_the_bonded_atoms_when_clean_eV": -1.46, "largest_move_of_a_slab_atom_Å": 0.12, "wavenumbers_cm-1": "39 62 69 73 85 108 117 124 153 169 191 194 204 224 250 256 261 290 300 329 337 348 357 364 375 426 433 440 478 488 514 531 546 555 586 630 646 723 738 757 796 799 800 831 842 854 859 864 880 904 910 917 960 962 970 980 987 997 1017 1036 1050 1063 1087 1094 1112 1118 1133 1163 1172 1235 1240 1248 1274 1276 1294 1304 1326 1337 1350 1354 1363 1376 1381 1386 1394 1396 1406 1409 1413 1420 1420 1427 1435 2294 2630 2728 2823 2848 2853 2877 2893 2896 2903 2913 2974 2982 2990 2998 3025 3035 3063 3063 3082 3087", "structure_Å": "Ru1 0.00 0.00 2.16; C2 -3.60 -1.66 2.90; H3 -3.39 -1.49 3.97; H4 -4.53 -2.25 2.82; H5 -2.77 -2.27 2.50; C6 -3.72 -0.34 2.18; C7 -2.51 0.49 2.06; H8 -1.75 0.12 2.85; C9 -2.69 1.96 2.11; H10 -1.84 2.52 2.50; C11 -3.98 2.61 2.12; C12 -4.10 4.08 2.27; C13 -5.38 4.58 2.93; H14 -6.30 4.21 2.45; H15 -5.42 4.27 4.00; H16 -5.42 5.68 2.89; C17 -2.89 4.77 2.89; H18 -3.02 5.87 2.85; H19 -1.93 4.56 2.37; H20 -2.76 4.48 3.95; C21 -5.17 1.77 2.12; H22 -6.07 2.14 2.62; C23 -4.99 0.32 2.15; H24 -5.86 -0.27 2.48; C25 0.29 0.68 4.20; H26 -0.60 0.93 4.80; C27 0.72 -0.67 4.06; H28 0.22 -1.50 4.57; C29 1.79 -0.84 3.11; H30 2.05 -1.86 2.84; C31 2.94 0.15 3.17; H32 3.62 -0.02 2.30; H33 3.55 -0.06 4.06; C34 2.42 1.58 3.16; H35 2.91 2.21 3.92; H36 2.68 2.09 2.19; C37 0.92 1.63 3.34; H38 0.47 2.63 3.28; Ru(s) -1.48 -0.30 0.12; Ru(s) 1.25 -0.34 0.00; Ru(s) -0.09 2.04 0.03; Ru(s) -4.22 -0.38 0.05; Ru(s) -2.80 2.05 -0.03; Ru(s) -4.19 4.38 0.07; Ru(s) -5.56 2.00 0.00"}}, "notes": ["Whatever has over nine atoms other than H is in a wider cell than the rest. Each energy is taken against its own cell's clean slab.", "In RPBE the top lies below the reactants or the products, so the barrier is only the rise to the higher of those."], "doubts": ["Some of these results are doubtful; see the notes after them."], "notes_on_the_results": {"doubts": ["Ru(cyclo[C(C(CH3)2)CHCHC(CH3)CHCH])(chd)* has a ring that lies on the slab, and holds its Ru by only one carbon, so it's well on the way to splitting."]}, "run_times": ["a search for a fragment's poses with the learned potential PET-MAD (138 atoms): 1,579 s on 16 vCPUs (AMD EPYC).", "a search for a step's saddles with the learned potential PET-MAD, 2 runs (138 atoms): 1,699 to 2,247 s each on 16 vCPUs (AMD EPYC).", "rev-vdW-DF2 search for a saddle and its ends in our DFT code, with the learned potential PET-MAD choosing the steps, 4 runs (138 atoms): 538 to 14,584 s each on 16 vCPUs (AMD EPYC, Intel Xeon).", "rev-vdW-DF2 relaxation of a slab in our DFT code (100 atoms): 82 s on 16 vCPUs (AMD EPYC).", "rev-vdW-DF2 single point on a slab in our DFT code, with a search for lower electronic states, 3 runs (100 to 138 atoms): 47 to 1,182 s each on 16 vCPUs (AMD EPYC).", "r²SCAN+rVV10 single point on a slab in our DFT code, with a search for lower electronic states, 2 runs (100 to 138 atoms): 266 to 473 s each on 16 vCPUs (AMD EPYC).", "optB88-vdW single point on a slab in our DFT code, with a search for lower electronic states, 2 runs (100 to 138 atoms): 78 to 200 s each on 16 vCPUs (AMD EPYC).", "RPBE single point on a slab in our DFT code, with a search for lower electronic states, 2 runs (100 to 138 atoms): 54 to 111 s each on 16 vCPUs (AMD EPYC).", "searches for saddles and their ends with a learned potential, and not DFT (138 atoms): 12 s on one shared H100.", "rev-vdW-DF2 force constants of an adsorbate by finite differences in our DFT code, 7 runs (138 atoms): 1,170 to 1,813 s each on 16 vCPUs (AMD EPYC)."]}